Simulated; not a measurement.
{"formula": "Y7Pt3", "space_group": "P6_3mc", "property": "orbital make-up of the electronic states", "method": {"name": "r²SCAN, with Löwdin's projections of the states", "program": "our DFT code", "known_error": "In our tests on 61 crystals, our DFT code and VASP agreed within 0.05 eV on a centre and 1 point on a share nine times in ten, but another choice of orbitals often changes a share by 10 to 60% of itself, and typically moves a centre by 0.1 eV, or by 0.3 for an early metal's d and 0.7 for a metal's p."}, "notes": ["Our DFT code projects the states on free atoms' orbitals, made orthogonal by Löwdin's method, and our own script averages over energy, so counts and shares are approximate.", "A shell's centre is the mean energy of the middle 80% of its filled states, over all its element's atoms, and its marks are the means around their 10% and 90% points. Its count includes its share of the bonds, so a formally empty shell has one too.", "Energies are from the Fermi level, and states are counted down to −12 eV, or −17 for Y 4d. A shell may have gaps between its marks, so its centre is a mean and needn't be a level. Weight in a distant band can pull a mark far out, and the centre too.", "Densities of states are of both spins, and are converged to about 5%, except beside narrow peaks and in dips. Those at the Fermi level are averaged over about 0.1 eV, so beside a steep edge they take in its tail.", "The rest of the states lies in shells that aren't named, such as most elements' outer s, or in no orbital, as between the atoms. Most metals' empty p shells aren't projected on, so their neighbours' counts and shares take in part of that weight.", "The d shell of Y is wide enough to take in part of the neighbours' states, so its weight in the filled states and at the Fermi level can be too high.", "These states are calculated without spin–orbit coupling, which would split Pt 5d.", "The remaining notes are on the crystal's structure and ground state.", "r²SCAN can give a metal moments that are too large, or that the real one lacks, and can choose the wrong order."], "structure": {"cell": {"a": 9.905, "c": 6.345}, "sites": [["Y", "2b", "1/3", "2/3", 0], ["Y", "6c", 0.1268, 0.8732, 0.1865], ["Y", "6c", 0.4605, 0.5395, 0.5106], ["Pt", "6c", 0.1895, 0.8105, 0.7676]], "relaxed_in": "r²SCAN", "starting_structure": "a calculated one from the Materials Project"}, "values": {"filled_shells": {"Y 4d": {"electrons_per_atom": 2.0, "centre_eV": -1.82, "lower_mark_eV": -4.2, "upper_mark_eV": -0.2}, "Pt 5d": {"electrons_per_atom": 9.0, "centre_eV": -3.74, "lower_mark_eV": -4.2, "upper_mark_eV": -3.3}}, "states_at_the_fermi_level_per_eV_per_atom": 1.13, "mean_states_per_eV_per_atom_in_ranges_from_the_fermi_level": {"−1.5 to 0 eV": 0.67, "−0.3 to 0 eV": 1.14, "0 to 0.3 eV": 1.07, "0 to 1.5 eV": 1.0}, "shares_at_the_fermi_level_percent": {"Y 4d": 78, "Pt 5d": 4, "the rest": 18}, "states_at_the_fermi_level_per_eV_per_atom_of_its_element": {"Y 4d": 1.26, "Pt 5d": 0.16}}, "ground_state": {"method": "r²SCAN", "program": "our DFT code", "energy_above_hull_meV_per_atom": 15, "magnetic_order": "ferromagnetic"}, "notes_on_the_results": {"notes": ["Within 1.5 eV of the Fermi level the density of states, per eV and atom and averaged over about 0.1 eV, is highest (1.23) at +0.60 eV. It stays above half of that from −0.72 to +1.43 eV. Within 1.5 eV of the Fermi level it is lowest (0.42) at −1.00 eV."]}, "run_times": {"this_property": ["Our DFT code, r²SCAN single point with density of states (20 atoms, 96 k-points, 704-point k-mesh for the density of states, spin-polarised): 2.9 min on 16 vCPUs (AMD EPYC)."]}}